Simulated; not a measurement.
{"formula": "Nd2Te4O11", "space_group": "C2/c", "property": "band gap", "method": {"name": "HSE06, without phonons or spin–orbit coupling, but for the values that name the coupling", "program": "our DFT code"}, "notes": ["HSE06's band edges were sought on its k-mesh, at points where the ground state's bands lie at or near their edges, and where its own levels pointed to a narrower gap. So a place that symmetry doesn't fix is usually taken from those bands, and is only rough.", "Real 4f levels can lie within the gap, and absorb light below it.", "Coordinates of k are in the reciprocal axes of the conventional cell.", "The remaining notes are on the crystal's structure and ground state.", "Nd is calculated as trivalent, with its 4f electrons held in the core, so their moment and levels are left out. Its PAW file is pslibrary's, regenerated with an added f projector that was set by agreement with VASP.", "The ground state's values with spin–orbit coupling are our DFT code's without it, plus the changes that VASP finds in r²SCAN, since our DFT code can't add it with our PAW files that hold 4f electrons in the core."], "values": {"band_gap_eV": 4.65, "gap_type": "indirect", "valence_top_at": "Γ", "conduction_bottom_at": "near k = (0, 0.57, 0)", "least_direct_gap_eV": 4.82, "least_direct_gap_at": "near k = (1, 0.34, 0)", "band_gap_with_spin_orbit_eV": 4.62, "least_direct_gap_with_spin_orbit_eV": 4.79}, "structure": {"cell": {"a": 12.683, "b": 5.252, "c": 16.409, "beta": 105.47}, "sites": [["Nd", "8f", 0.1178, 0.2455, 0.0373], ["Te", "8f", 0.1189, 0.225, 0.7006], ["Te", "8f", 0.1314, 0.2202, 0.3731], ["O", "4e", 0, 0.6519, 0.25], ["O", "8f", 0.0251, 0.0929, 0.5998], ["O", "8f", 0.0728, 0.3789, 0.4535], ["O", "8f", 0.1458, 0.4489, 0.1708], ["O", "8f", 0.2075, 0.0399, 0.943], ["O", "8f", 0.252, 0.4322, 0.3729]], "relaxed_in": "r²SCAN", "starting_structure": "a measured one from the Crystallography Open Database"}, "ground_state": {"method": "r²SCAN", "program": "our DFT code", "energy_above_hull_meV_per_atom": 0, "band_gap_eV": 3.83, "band_gap_with_spin_orbit_eV": 3.81, "magnetic_order_without_4f_moments": "none"}, "notes_on_the_results": {"notes": ["The gap with spin–orbit coupling is HSE06's, less the 0.03 eV that the coupling takes from the gap in VASP's r²SCAN on this structure. That is only an estimate. The least direct gap with it is estimated in the same way. The coupling can't be added in our DFT code, since our PAW files with 4f electrons in the core are only scalar-relativistic."], "on_the_method": {"known_error": "In our tests on crystals other than halides to which it gave 4 to 6 eV, HSE06 missed 14 measured band gaps by 0.4 eV on average, nearly always too narrow, and 28 edges of absorption by as much, either way."}}, "run_times": {"this_property": ["Our DFT code, HSE06 single point with band energies (34 atoms, 15 k-points, bands at 10 k-points): 10 min on 16 vCPUs (AMD EPYC)."]}}